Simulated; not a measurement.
{"formula": "AgSeF6", "space_group": "Fm-3m", "property": "lattice thermal conductivity", "of": {"temperature_K": 300}, "method": {"name": "the phonons' Boltzmann equation with three-phonon, four-phonon and isotope scattering but none by electrons, and wave-like tunnelling between branches, on forces from r²SCAN", "program": "The DFT code, phono3py 4.13 and FourPhonon 1.3, with our own scripts for the force constants", "known_error": "In our tests near 300 K, some in PBEsol, crystals that were too anharmonic for this method or had imaginary modes came out at 0.3 to 4 times the measured value."}, "notes": ["The crystal is taken as perfectly ordered, and any mixing of its elements on one kind of site, as in a solid solution, would usually lower the conductivity, and greatly if their masses differ widely.", "In r²SCAN the crystal has no gap, or one of under 0.1 eV. Heat that electrons carry, which is most of a good metal's, is left out, and so is their scattering of phonons. In our test, InAs, InSb and black phosphorus, whose calculated gaps are under 0.1 eV, came within 13% of their measured conductivities. Cu, TiC and θ-TaN came within 15% of the lattice's part in published calculations that have that scattering, but W was 4 times as high. Al was about 2 to 3.5 times as high as published even without it. TiN, HfN, TaC and NbC, which were checked for their high values, were 4 to 9 times as high as published lattice parts.", "The supercells' electrons are smeared by 0.2 eV, which weakens any anomaly that comes from the Fermi surface.", "Wavevectors q are in the reciprocal axes of the conventional cell."], "caution": "Some of these results are doubtful; see the notes after them.", "structure": {"cell": {"a": 8.286}, "sites": [["Ag", "4a", 0, 0, 0], ["Se", "4b", 0.5, 0.5, 0.5], ["F", "24e", 0.2749, 0, 0]], "relaxed_in": "r²SCAN", "starting_structure": "a calculated one, made by putting other elements into a structure from the Materials Project or the Crystallography Open Database and relaxing it with the learned potential PET-OMat"}, "values": {"conductivity_W_per_m_K": null}, "ground_state": {"method": "r²SCAN", "program": "dft", "energy_above_hull_meV_per_atom": 74, "magnetic_order": "none"}, "notes_on_the_results": {"notes": ["The conductivity isn't settled, since at 300 K the calculated widths of its phonons are on average 37.4% of their frequencies, counting none as over 100%, and we trust this perturbation theory only up to 8%. Without four-phonon scattering, whose calculated rates are unsure once they are so high, the mean width would be 12.9%. The fitted force constants give no imaginary phonon.", "The solution itself came to 0.78 W/(m K), as a mean over directions. That and the figures below may be far off, and count as no values. In our tests, crystals that were too anharmonic mostly came out at 0.4 to 0.9 times their measured conductivities, but CuI at 4 times. The force constants were fitted to the forces in 62 randomly displaced supercells, without the long-range forces of Born charges, which need a gap.", "The heat capacity is 2.09 MJ/(m³ K). In displacements as large as classical thermal motion's, the cubic forces are 22% of the harmonic ones. The strongest bonds set that figure, which says little of a loosely held atom. Over all the modes, most of which carry little heat, the phonons' widths are on average 37.4% of their frequencies, and would be 12.9% without four-phonon scattering. Four-phonon collisions make 47% of the scattering of those that carry the heat.", "Half of the heat is carried by phonons below 39 cm⁻¹, and nine tenths below 209, in a spectrum that reaches 467 and whose widest gap runs from 252 to 302. Half is carried by free paths of over 1.6 nm, in modes that hold 1.5% of the heat capacity. Half is carried by phonons that are faster than 2.3 km/s, and half by those that live longer than 0.68 ps. These medians follow whichever modes still carry the heat, so more scattering can raise them.", "By frequency, in steps of 50 cm⁻¹ from zero, the shares of the heat are 63, 10, 4, 11, 2, 0, 2 and 3%, with 4% above 400. By branch, counted from the lowest at each wavevector, the first 6 carry 36, 17, 10, 2, 1 and 7%, and the other 18 together 27%.", "These are the 8 modes with the largest shares of the heat on this mesh of 1,331 wavevectors, each with its number of equivalent wavevectors, its frequency, speed and lifetime, and their joint share: branch 1 at q = (1/11, 1/11, 1/11), ×8, 18 cm⁻¹, 2.7 km/s, 6.7 ps, 6.8%; branch 2 at q = (1/11, 1/11, 1/11), ×8, 18 cm⁻¹, 2.7 km/s, 6.7 ps, 6.8%; branch 1 at q = (3/11, 1/11, 1/11), ×24, 21 cm⁻¹, 2.7 km/s, 3.1 ps, 6.5%; branch 1 at q = (3/11, 3/11, 1/11), ×24, 25 cm⁻¹, 3.3 km/s, 1.1 ps, 3.2%; branch 1 at q = (5/11, 3/11, 1/11), ×48, 30 cm⁻¹, 2.6 km/s, 0.71 ps, 2.5%; branch 1 at q = (2/11, 2/11, 0), ×12, 12 cm⁻¹, 1.2 km/s, 11 ps, 2.5%; branch 2 at q = (2/11, 0, 0), ×6, 8 cm⁻¹, 1.1 km/s, 20 ps, 2.4%; branch 1 at q = (2/11, 0, 0), ×6, 8 cm⁻¹, 1.1 km/s, 20 ps, 2.4%. The modes nearest Γ also stand for the longer waves that the mesh misses, so their shares, and those of the lowest frequencies, depend on the mesh. The four-phonon rates are sampled at random, so the lifetime and share of a mode that is scattered mostly that way can be far off.", "It would be 116% higher without four-phonon scattering, the same with one isotope of each element, and the same by relaxation times. The rise without four-phonon scattering is more than those collisions' share suggests, partly since it rests on modes with little other scattering, which are sampled coarsely. Tunnelling between modes gives 71% of it, or 0.55 W/(m K), which is left out of the shares of the heat above. Our own correction for the longest sound waves, which phono3py's mesh samples poorly, gives 3% of the conductivity. In grains of 100 nm, whose walls scatter every phonon, it is 0.76 W/(m K), or 97% as much. That includes 0.55 W/(m K) of tunnelling, which was calculated again with the walls' scattering added to the modes' widths. Of the heat in those grains, tunnelling aside, half is carried below 41 cm⁻¹ and nine tenths below 244, and the lowest three branches carry 61%. Tunnelling isn't calculated again for the mean values without four-phonon scattering and with one isotope of each element, but is held at 0.55 W/(m K).", "By the fitted force constants, the lowest optical mode at Γ is 29 cm⁻¹, with 100% of its kinetic energy on F; and the lowest mode of the waves that double the cell, at X, is 29 cm⁻¹, moving the atoms mostly across the wavevector, with 100% of its kinetic energy on F. Under 40 cm⁻¹ the fit can be off by tens of cm⁻¹, and can hide a weak instability. A mode can be low because its atoms are heavy, so these shares needn't show which atom is held most loosely.", "At 300 K its phonons are strongly damped. Heat then also shifts their frequencies, which is left out, and can change the value by a third or more.", "In its harmonic spectrum, by frozen waves, a mode at Γ or on the zone's boundary is too soft, beside the calculation's noise, to be sure of its frequency or that it's real.", "The remaining notes are on the crystal's structure and ground state.", "In our runs, under 1% of the halogen-rich crystals that began from a measured structure were metals without moments. So the real crystal may distort, split its valences or take moments, and have a gap, though HSE06 seldom opened one in such a metal's own structure."]}, "run_times": {"this_property": ["Drawing of randomly displaced supercells: 1 s on 4 vCPUs (Intel Xeon).", "r²SCAN single point, 66 runs: from 9 s (24 atoms, 45 k-points) to 41 s (40 atoms, 72 k-points) on 16 vCPUs, summing to 21 min.", "phono3py and FourPhonon, phonon Boltzmann transport with three-phonon scattering and randomly sampled four-phonon processes, after a fit of force constants to given forces (8 atoms, 1,331 three-phonon q-points): 45 s on 16 vCPUs (AMD EPYC).", "Together these used 5.8 vCPU-hours."]}}